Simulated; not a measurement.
{"film": "amorphous In–Ga–Zn oxide (In:Ga:Zn = 2:1:2)", "defect": "one added F", "series": "Added F atoms in amorphous In–Ga–Zn oxide (In:Ga:Zn = 2:1:2), from site to site", "method": "Plane-wave PAW DFT in our DFT code, at the one k-point (¼, ¼, ¼) and at the film's own fixed lattice. r²SCAN found the structures, with the middle of a smooth cutoff at 330 eV in the searches and then at 540 eV. HSE06, DD-PBE0 and HISS are single points at those structures, at 510 eV. DD-PBE0 has 1/ε∞ = 0.265 of exact exchange, by the film's calculated ε∞, and HISS is a double range-separated hybrid. An even number of electrons was relaxed without spin, and then tested for a lower magnetic state in r²SCAN, but not in the hybrids. \"HSE06, relaxed\" is no single point, but has each structure converged again in HSE06. At each charge DFT relaxed starting structures about the site. Where a first round of those gave a form of the wanted sort, with an even number of electrons, a learned potential proposed more. The lowest form of that sort was taken, which needn't be the lowest in the cell. Where hops were searched, it then settled, step by step, into any lower minimum that it reaches with its charge kept, either over less than 0.2 eV or, if that minimum is no hop away, by a way no higher than its lowest hop. The film wasn't annealed about it. Only the ion F⁻ was searched, between the film's atoms or in the place of an O that it pushes out. The first starts lay within about 3.5 Å of the chosen O, and were followed wherever they relaxed to. A formation energy has the Fermi level at the same method's conduction edge, counts F from ½F₂ at rest, and has Kumagai and Oba's correction for a charge's images. The edges are from a 2×2×2 mesh through Γ. Electrons that spread over more than a quarter of the atoms are the band's, and give no value. Atoms' charges and spins, lengths and harmonic wavenumbers are r²SCAN's, the last with all but the defect's own atoms held. A free energy adds the ideal gases, those atoms' modes and an O₂'s spin states, less the chosen O's three modes for each O of the film that those atoms include or replace, and no other change in the film's vibrations or edges. To see whether the glass itself had relaxed, each of r²SCAN's forms was undone and relaxed, which can miss a gain. A form one hop away wasn't, and may include one. It's the end of a hop that was recorded, and others may end lower. In, Ga and Zn count as bonded to O, F or N within 2.65, 2.35 and 2.5 Å, and to Cl within 0.35 more. Two anions are bonded within 2.1 Å, or 2.3 with Cl. A metal's count of O leaves out an added O₂. Its bond to O is broken or made if it passes that length by 0.15 Å on both sides. Coordinates are in Å from the middle of the defect's anions, or from the O that has most of a lone hole, as are a form's distances to the chosen site and to other forms. The film's change leaves out any atom that is added or taken out, with its bonds.", "film's_making": "The film is modelled by 7 cubic, periodic and stoichiometric cells of 161 atoms, with no surface and no hydrogen of their own. A learned potential cooled each from a melt, at 10 K/ps from 1,900 to 700 K, at no pressure. 1 more of this film's cells was dropped for beginning to crystallise. r²SCAN relaxed the cells to zero pressure, though a cube keeps a shear stress of about 1 GPa, and aged them: it put a vacancy (neutral, and +2) or a proton at each O, or a hydride beside each metal atom, relaxed, undid that and relaxed again, and kept any form that was over 0.04 eV lower with no O–O or metal–metal bond. A wider search can still find lower ones. A sputtered or ALD film isn't made so, and its structure may differ.", "known_errors": "At 30 sites of ten such defects in three compositions, r²SCAN's search was repeated with up to twice the starts and other random shakes. Of their 55 forms, 51 kept their energy within 0.05 eV. The other four differed by 0.3 to 0.5 eV (20 to 35% of r²SCAN's mean gap), two each way, so a search can miss a lower form. In cells four times as large, relaxed again in r²SCAN at the lower cutoff and with no new search, 55 formation energies moved by 0.13 eV, and 39 levels by 0.12 (root mean squares; both about 9% of that gap). Those of charged added O, of two holes and of two trapped electrons moved by up to 0.5. At the same structures, 16 r²SCAN levels differed in VASP by 0.04 eV, and 47 formation energies by 0.08 (root mean squares; 3 and 6% of that gap).", "lab_check": "No energy or level of this defect in an amorphous film was compared with a measurement, so those and their trends with composition are unchecked. In crystals, the enthalpies of making ZnF₂ and GaF₃ from their metals' oxides and F₂, with O₂ given off, were compared with measured ones, at 298 K and with r²SCAN's harmonic modes. HSE06's were 2.5% off (0.05 eV for each F; a root mean square), within our bar of 0.2 eV, r²SCAN's and DD-PBE0's 3%, and HISS's 6%. HSE06's gap of amorphous InGaZnO₄ is 21% under measured ones, and DD-PBE0's and HISS's are 8 to 9% over.", "cell": {"atoms": "In28 Ga14 Zn28 O91", "side_Å": 12.82, "film's_density_g/cm³": 6.03}, "site": "cell 6, site 117, an O that was chosen at random, apart from its cell's others", "cell's_gap_eV": {"r²SCAN": 1.3, "HSE06": 2.38, "DD-PBE0": 3.22, "HISS": 3.32, "HSE06, relaxed": 2.44}, "calculated_static_permittivity_in_the_correction": 13.2, "charges": [{"charge": "−1", "starting_structures": "45", "it_is": "a fluoride ion", "its_anions": [{"atom": "F", "its_metals_(and_how_many_O_each_has)": "Zn at 1.97 Å (4 O), In at 2.32 Å (4 O)", "Bader_charge_e": -0.8}], "from_the_chosen_site_Å": 5.4, "film's_change": {"furthest_move": "O by 0.56 Å", "move_over_0.5_Å": "1 O", "bonds_made": "2 In–O"}, "atoms_within_3.5_Å_xyz": "F 0.00 0.00 0.00; Zn 0.95 1.19 1.25; In 1.08 0.52 -1.99; O 1.39 2.09 -0.70; Zn -0.16 -2.48 -0.79; O 0.65 -1.43 -2.17; O -0.44 -2.52 1.11; O 2.05 -0.35 1.89; Ga 1.11 -1.97 1.82; O -2.74 0.84 -1.13; In -3.09 -1.15 -0.86; O -0.20 1.96 -2.89", "its_own_atoms'_wavenumbers_cm⁻¹": [355, 254, 166], "formation_energy_eV": {"r²SCAN": -3.02, "HSE06": -2.92, "DD-PBE0": -3.3, "HISS": -3.46, "HSE06, relaxed": -2.95}, "of_which_the_images'_correction_in_r²SCAN_eV": 0.12, "to_add_for_a_free_energy_eV": {"against": "1 bar of F₂", "100 °C": 0.31, "250 °C": 0.43}}], "note_on_the_runs": "A run of rough relaxations has up to four, with the time of all and the steps of the longest.", "run_times": ["rough r²SCAN relaxations of a search, in our DFT code, 13 runs (161 to 162 atoms): 65 to 1,233 s each on 4 vCPUs (AMD EPYC, Intel Xeon).", "relaxations with a learned potential, and not DFT (162 atoms): 7 s on one shared H100.", "r²SCAN relaxation and single point, in our DFT code, 2 runs (161 to 162 atoms): 226 to 311 s each on 8 vCPUs (AMD EPYC, Intel Xeon).", "single points in HSE06, DD-PBE0, HISS, with the search for lower states, in our DFT code (162 atoms): 41 s on one H100.", "HSE06 relaxation and single point, in our DFT code (162 atoms): 24 s on one H100.", "r²SCAN force constants by finite differences, in our DFT code, 2 runs (161 to 162 atoms): 249 to 552 s each on 8 vCPUs (AMD EPYC, Intel Xeon).", "the molecule F₂ in each method, with its modes, in our DFT code (2 atoms): 199 s on 8 vCPUs (AMD EPYC).", "rough r²SCAN relaxations of a search, in our DFT code (161 atoms): 39 s on 8 vCPUs (AMD EPYC).", "r²SCAN relaxation and single point, in our DFT code (161 atoms): 12 s on one H200.", "single points in HSE06, DD-PBE0, HISS, with the search for lower states, in our DFT code (161 atoms): 44 s on one H200.", "HSE06 relaxation and single point, in our DFT code (161 atoms): 20 s on one H200.", "single points in r²SCAN, HSE06, DD-PBE0, HISS, with the search for lower states, in our DFT code (161 atoms): 153 s on one H200.", "single points in HSE06, with the search for lower states, in our DFT code (161 atoms): 38 s on one H200."]}